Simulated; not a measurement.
{"formula": "TeO2", "space_group": "Pbca", "property": "band gap's change with temperature", "method": {"name": "the non-adiabatic theory of Allen, Heine and Cardona, with r²SCAN's electrons and harmonic phonons from displaced atoms in a supercell", "program": "VASP 6.6.1, with our DFT code for the Born charges and the electronic permittivity; UPET 0.3.1 for the learned potentials; phonopy 4.13.0 to test the phonons; and our own scripts for the force constants, the longest polar waves and Fröhlich's estimate", "known_error": "In our tests on tetrahedral group IV, III–V and II–VI semiconductors, 12 slopes near 300 K were typically 12% off measurement, mostly too gentle, and 15 zero-point shifts 40% off (most against the values in Miglio et al., arXiv:2011.12765), mostly too large in size, but other crystals may err far more: in LiH the method missed nearly all of the gap's measured fall from 0 to 300 K."}, "notes": ["The phonons were calculated in one supercell, of 96 atoms and with one wave vector for its electrons, and interpolated to a mesh of 14×14×6, with a correction for longer polar waves.", "A broadening of the levels by 20 meV leaves the polar phonons' part of the slope unsure by about 20%, and usually too steep.", "With Te, spin–orbit coupling can change an edge and its shift.", "Each shift, and each change of the cell, is from the static crystal, whose atoms are at rest. A band edge's shift is positive upward in energy. The edges' wave vectors are the ground state's, and a real or warm crystal may order its valleys otherwise. Excitons, spin–orbit coupling and the phonons' anharmonicity are left out.", "The vibrations are calculated without rVV10, in the cell that was relaxed with it.", "In our tests on layered HfS₂ and MoSe₂, the gap's fall from 0 to 300 K at a fixed lattice was a fifth and a half of the measured one (PMC9502516 and PMC8978178), and the expansion made both misses larger.", "Fröhlich's binding, αħω, is what the field of the polar phonons alone would give a carrier at its band edge, and is only for comparison. Its mass is the square of the mean of √m over directions and over the edge's bands, a polar phonon's energy from the edge.", "The remaining notes are on the crystal's structure and ground state.", "A real form can lie above another if it is made at high pressure or temperature. DFT can also misrank two forms, as r²SCAN puts rutile above anatase, and hcp Co above bcc.", "The gap in r²SCAN+rVV10 is typically 20 to 30% too narrow, by our tests."], "caution": "Some of these results are doubtful; see the notes after them.", "structure": {"cell": {"a": 5.359, "b": 5.61, "c": 12.159}, "sites": [["Te", "8c", 0.0205, 0.123, 0.1177], ["O", "8c", 0.139, 0.1697, 0.9715], ["O", "8c", 0.2137, 0.0808, 0.6666]], "relaxed_in": "r²SCAN+rVV10", "starting_structure": "a measured one from the Crystallography Open Database"}, "values": {"slope_at_300_K_meV_per_K": null, "zero_point_shift_meV": null, "shift_at_300_K_meV": null}, "ground_state": {"method": "r²SCAN+rVV10", "program": "our DFT code", "energy_above_hull_meV_per_atom": 7, "band_gap_eV": 2.56, "band_gap_with_spin_orbit_eV": 2.49, "magnetic_order": "none"}, "notes_on_the_results": {"notes": ["No value is given.", "In r²SCAN a phonon branch is imaginary or nearly so between the wave vectors that were calculated.", "Either the crystal is close to a distortion or the interpolation fails, and harmonic averages can't be trusted.", "The run's numbers follow all the same, and may be far off.", "Relaxed again for the vibrations, in the same cell, the atoms move by up to 0.01 Å.", "At a fixed lattice, zero-point motion moves the valence edge (at Γ) by +148 meV and the conduction edge (at Γ) by −130, and so the gap by −278.", "At 300 K these are +183, −175 and −358 meV.", "For comparison, the long-range field of polar phonons alone would bind a hole by 134 meV (α = 2.4, with ⟨√m⟩² = 1 electron masses), and an electron by 100 meV (α = 1.8, with ⟨√m⟩² = 0.57 electron masses).", "That is Fröhlich's αħω, with ε∞ = 4.8, ε₀ = 17.0 and a mean polar phonon of 57 meV.", "The phonons' mean energy is 41 meV.", "The atoms' root mean square displacements along one axis at 0 and 300 K are, in pm: O 6.2 and 12.4; Te 3.6 and 10.6.", "The thermal expansion is left out, since in the learned potential PET-OMAD, which relaxes the structure in place of DFT, some modes change so steeply with strain that the approximation fails by 300 K, as it does near a soft mode or in a very anharmonic crystal.", "Taken at face value it gives a mean linear coefficient of 11.2 × 10⁻⁶/K.", "Without the expansion there are no totals.", "At a fixed lattice, the gap changes by −0.464 meV/K near 300 K.", "None of these shifts is settled.", "Halving that mesh moves the shifts at 0 and 300 K by 23 and 12 meV, and the slope by 0.04 meV/K.", "Some phonons come out imaginary or next to zero from the interpolation, and the imaginary ones are left out.", "A second run, in a wider supercell, could outlast the 20 hours that a run is given here.", "In VASP's runs for the vibrations, the gap between the wave vectors of the ground state's edges is 2.58 eV before any shift.", "The learned potential has no dispersion forces, which layers, chains and molecules need, and that may be why its expansion fails.", "The modes that slide and bend the layers are therefore rough, and so is the slope, which they feed.", "The remaining notes are on the crystal's structure and ground state.", "The crystal lies 7 meV per atom above another structure of this formula, a measured one (COD 1530871) in space group P4_32_12, whose strongest bonds, judged by their lengths, form a three-dimensional network."]}, "run_times": {"this_property": ["Our DFT code, r²SCAN single point (24 atoms, 48 k-points): 16 s on 4 vCPUs (AMD EPYC).", "Our DFT code, r²SCAN DFPT permittivity and Born charges with their ground state (24 atoms, 48 k-points, further k-points of its own for the field's response): 36 s on 16 vCPUs (AMD EPYC).", "The learned potential PET-OMAD, relaxation, and quasi-harmonic phonons in supercells (24-atom unit cell): 6.6 min on 4 vCPUs (AMD EPYC).", "Our DFT code, r²SCAN+rVV10 single point with band energies, 3 runs (24 atoms, 24 k-points, bands at 8 k-points): 12 to 14 s each on 4 vCPUs (AMD EPYC), summing to 39 s."]}}